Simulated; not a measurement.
{"material": "amorphous Ti₀.₉Y₀.₁O₁.₉₅ on GaN", "family": "amorphous insulators on GaN and silicon carbide", "design": {"channel": "GaN", "host": "Ti", "guest": "Y", "share": 0.1, "nitrogen": 0}, "what": "band alignment of amorphous Ti₀.₉Y₀.₁O₁.₉₅ on GaN(0001)", "method": "The line-up is the mean of 10 stacks in r²SCAN, and the insulator's edges are the median of 6 vibrating cells in dielectric-dependent PBE0. All were quenched with the learned potential PET-MAD. The channel's edges are HSE06's, with spin–orbit coupling. The code is our DFT code, but for the channel's lattice and spin–orbit shift and the permittivity, which are VASP's. The interfaces are abrupt, with no interlayer. A stack has a gap if r²SCAN gives it over 0.3 eV at its one k-point. The others are averaged in, and the barriers are unsound if they are the majority. VASP is version 6.6.1, in our patched build r9 for the channel, and our patched build r10 for the permittivity. Stacks and cells of the glass are tested by their structures, with limits of our own, and those that fail are left out of the means. A stack fails if no chain of bonds leads through its insulator, if it holds a molecule of N₂, or if it partly crystallised. A cell of the glass fails for either of the last two reasons, and also counts as partly crystallised if neighbouring cations' bond-order vectors q₆ overlap by over 0.5 on average. One with a bond between two anions is also run in r²SCAN on 2×2×2 k-points, and fails unless it has a gap of at least 0.5 eV there. Any that fail several tests are counted under only one. The method's own check against measurements was made without these tests. In 4 of the 6 cells of the glass that count, the conduction edge passes over a different number of empty levels in the snapshot than at rest, so its shift with the vibrations is partly a change of level. PET-MAD gives forces in two ways, as the gradient of its energy and by a quicker direct prediction, which needn't agree with it. The glass alone was quenched with the gradient. The stacks, and the glasses in the method's own check against measurements, were quenched with the direct forces. On average, the middles of the stacks' films are 90% as dense as the glass. The optical permittivity is from r²SCAN in VASP.", "check_against_measurements": {"summary": "Barriers for holes were compared with 18 photoemission values from three groups, mostly of simple oxides on GaN. A change of insulator within one group's values was 0.63 eV off, against 1.03 eV for predicting no change, but among the metal oxides alone it was hardly better than predicting no change. Barriers for electrons failed the same check (1.6 eV off, no better than no change), and oxynitrides, the interface's own dipole and the other properties are unchecked.", "properties": {"barrier for holes": {"bar": "missed, with an error in a change of 0.63 eV, where 0.5 was allowed and predicting no change gives 1.03", "least_change_taken_as_resolved": "0.65 eV"}}, "failed": {"barrier for electrons": "an error in a change of 1.63 eV, against a bar of 0.50 and 1.60 for predicting no change"}}, "known_limit": "Against 12 measured cases on GaN and SiC, ten of this method's conduction edges were within about 0.8 eV, as often high as low. MgO's was about 3 eV too low, and that of an oxide of Al and Ti 1.5 eV too high. So a change in the barrier for electrons between insulators was no better than predicting none.", "caveats": ["By our own rule, a cell is partly crystallised if its cations' strongest Bragg peak is over half a perfect crystal's. Glassy ones have 0.15 to 0.4 of it, and some lie between.", "The hybrid's gaps of these glasses can miss those of real films by about 2 eV either way. Silica's is 9.9 eV against a measured 8.9 (Afanas'ev and Stesmans, 2000), and MgO's barriers on GaN are 2.3 eV for holes and 0.1 for electrons, against a measured 1.2 and 2.8 (Supardan and colleagues, 2019)."], "against_photoemission": "This very pair wasn't compared. In the check's TiO₂ on GaN, the insulator's conduction edge over the channel's valence edge is 0.53 eV above one group's measured value, and the barrier for holes is 0.34 eV above one group's measured value. This design may miss by another amount.", "percent_of_stacks_with_a_gap": 100.0, "channel_gap_ev": 3.154, "values": {"electron_barrier_ev": 0.748, "hole_barrier_ev": 0.999, "insulator_gap_ev": 4.902, "density_g_cm3": 3.487, "optical_permittivity": 4.427}, "standard_errors_of_sampling": {"electron_barrier_ev": 0.039, "hole_barrier_ev": 0.04, "insulator_gap_ev": 0.052, "density_g_cm3": 0.032, "optical_permittivity": 0.047}, "tests_of_the_structures": {"stacks": {"calculated": 10, "passed": 10}, "cells_of_the_glass": {"calculated": 6, "passed": 6}}, "definitions": "The barrier for holes is the channel's valence edge less the insulator's, and that for electrons is the insulator's conduction edge less the channel's. By our own rule, the glass's valence edge passes over one filled level for every 20 anions, which in oxides usually puts it 0.2 to 0.7 eV under the highest, and with nitrogen can put it further. Its conduction edge passes over up to as many empty levels that are spread over fewer than ten atoms.", "run_times": ["r²SCAN and HSE06 on the channel's crystal in our DFT code (4 atoms): 11 s on 16 vCPUs (Intel Xeon).", "melt and quench of the insulator on the channel with PET-MAD, 10 runs (286 atoms): 1,001 to 1,907 s each on 16 vCPUs (AMD EPYC).", "r²SCAN relaxation of the stack in our DFT code, 10 runs (376 atoms): 337 to 769 s each on 16 vCPUs (AMD EPYC, Intel Xeon).", "melt, quench and vibrations of the glass with PET-MAD, on its energy's gradient, 6 runs (106 atoms): 2,043 to 2,252 s each on 4 vCPUs (Intel Xeon).", "r²SCAN relaxation of the glass in our DFT code, 6 runs (106 atoms): 168 to 491 s each on 16 vCPUs (AMD EPYC, Intel Xeon).", "levels of the glass in our DFT code, once with HSE06 and twice with dielectric-dependent PBE0, 6 runs (106 atoms): 276 to 435 s each on 16 vCPUs (AMD EPYC)."]}